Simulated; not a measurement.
{"formula": "RbMnNpS4", "space_group": "P2_1/m", "property": "plasma frequency and Fermi velocity", "method": {"name": "r²SCAN+rVV10", "program": "The DFT code and BoltzTraP2 26.3.1", "known_error": "In our tests on 28 metals, its plasma frequencies missed the measured ones by 13% in the median and were mostly too high, most of all in the magnets Fe and FeSn, at 1.7 and 2.6 times the measured."}, "notes": ["BoltzTraP2 interpolated the bands from 1245 irreducible k-points. The sums over the Fermi surface are at 300 K, without spin–orbit coupling. The plasma frequency is Drude's, unscreened. All electrons are taken to have one mean free path λ, which isn't calculated. Correlations that make electrons heavier are left out.", "In reality an actinide's 5f bands are much changed by spin–orbit coupling and by correlation, which are left out, so these figures are only a rough guide wherever those bands reach the Fermi level.", "These are the figures of the magnetic order that is given, and can change much with that order.", "The remaining notes are on the crystal's structure and ground state.", "A partly filled 5f shell has several states in r²SCAN, and a calculation can end in one that is up to 0.1 eV per atom above the lowest, with another gap and another ranking of the magnetic orders.", "The ground state's moments on neptunium are the spins alone, without the orbital moments that spin–orbit coupling brings. The real moments on neptunium, and their order, may be quite different, or they may vanish.", "r²SCAN puts the filled 5f levels of neptunium too high and the empty ones too low, which can close a gap, and then makes its magnetic order unreliable.", "r²SCAN+rVV10 can give a metal moments that are too large, or that the real one lacks, and can choose the wrong order."], "caution": "Some of these results are doubtful; see the notes after them.", "structure": {"cell": {"a": 6.425, "b": 6.272, "c": 9.091, "beta": 109.48}, "sites": [["Rb", "2e", 0.2396, 0.25, 0.4426], ["Mn", "2e", 0.7213, 0.25, 0.8259], ["Np", "2e", 0.2645, 0.25, 0.9495], ["S", "2e", 0.9273, 0.25, 0.6724], ["S", "2e", 0.9297, 0.25, 0.0759], ["S", "4f", 0.4757, 0.5094, 0.793]], "relaxed_in": "r²SCAN+rVV10", "starting_structure": "a calculated one from the Alexandria database"}, "values": {"plasma_frequency_eV": 0.44, "rms_fermi_velocity_1e5_m_per_s": 1.32, "resistivity_times_mean_free_path_1e-16_ohm_m2": 370, "lowest_plasma_frequency_eV": 0.17, "highest_plasma_frequency_eV": 0.69, "resistivity_times_mean_free_path_along_best_axis_1e-16_ohm_m2": 172, "resistivity_times_mean_free_path_along_worst_axis_1e-16_ohm_m2": null, "spin_polarisation_of_current_percent": 100}, "ground_state": {"method": "r²SCAN+rVV10", "program": "dft", "energy_above_hull_meV_per_atom": 84, "magnetic_order": "ferromagnetic", "kind_of_order_is_decided_in_this_method": false}, "notes_on_the_results": {"notes": ["The plasma frequency is 0.69 eV along b, 0.30 along a and 0.17 normal to the ab plane, with a root mean square of 0.44.", "The resistivity times λ is 172 × 10⁻¹⁶ Ω m² along b, 679 along a and 1200 normal to the ab plane, with a harmonic mean of 370. A product of over 999 isn't given as a value, since it is only rough, and the k-mesh's noise can make it far too low.", "The mean plasma frequency is 0.44 eV for the majority spin and 0.00 eV for the minority spin, which add in squares. In these sums the two spins have 0.11 and 0.00 states per eV and atom. With one relaxation time, the current's spin polarisation is 100%, in favour of the majority spin.", "A plasma frequency under 0.2 eV may be mostly the k-mesh's noise.", "In this method it has few carriers, whose number rests on a slight overlap of the bands, so these figures are only rough.", "The remaining notes are on the crystal's structure and ground state.", "The magnetic order is undecided, since the lowest states are too close to rank with confidence.", "The ground state's bands, in r²SCAN+rVV10, touch or overlap only slightly, and that functional can close a real gap."]}, "run_times": {"this_property": ["r²SCAN+rVV10 single point with band energies, 9 runs (14 atoms, 280 k-points, spin-polarised): from 1.8 min (bands at 320 k-points) to 6.7 min (bands at 415 k-points) on 16 vCPUs, summing to 35 min.", "BoltzTraP2, band interpolation and Boltzmann transport, 4 runs (14 atoms, 8 bands): from 4 s (70 irreducible k-points) to 8 s (1,245 irreducible k-points) on 4 vCPUs, summing to 20 s.", "Together these used 9.5 vCPU-hours."]}}